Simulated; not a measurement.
{"formula": "Mg2Au3Sn", "space_group": "P4/mmm", "property": "Mössbauer parameters", "of": {"nucleus": "197Au"}, "method": {"name": "r²SCAN", "program": "dft", "known_error": "Those of linear gold(I) were 11 to 38% too small, and those of square-planar gold(III) up to 1.9 mm/s off, most of all where the measured one is near zero."}, "notes": ["Spin–orbit coupling is left out, which can move the gradients at and beside Au and Sn. In our tests it moved some heavy elements' by next to nothing, and Bi's in Bi₂Se₃ by over half.", "The line was fitted to shifts from −1.47 to +2.45 mm/s, so one outside that range may be further off."], "structure": {"cell": {"a": 3.452, "c": 9.483}, "sites": [["Mg", "2g", 0, 0, 0.1612], ["Au", "1c", 0.5, 0.5, 0], ["Au", "2h", 0.5, 0.5, 0.3085], ["Sn", "1b", 0, 0, 0.5]], "relaxed_in": "r²SCAN", "starting_structure": "a calculated one from the Alexandria database"}, "values": {"sites": {"Au1": {"isomer_shift_mm_per_s": null, "quadrupole_splitting_mm_per_s": -1.63, "Vzz_1e21_V_per_m2": -15.4, "asymmetry": 0, "Vzz_axis": "along c (towards a neighbouring Au)"}, "Au2": {"isomer_shift_mm_per_s": null, "quadrupole_splitting_mm_per_s": -1.18, "Vzz_1e21_V_per_m2": -11.1, "asymmetry": 0, "Vzz_axis": "along c (towards a neighbouring Au)"}}}, "ground_state": {"method": "r²SCAN", "program": "dft", "energy_above_hull_meV_per_atom": 81, "magnetic_order": "none"}, "notes_on_the_results": {"notes": ["The parameters are for atoms at rest. Velocities are for the γ ray of 77.3 keV. The splitting has the sign of eQVzz, for the ground level's tabulated quadrupole moment Q of +547 mb (Stone, IAEA, INDC(NDS)-0833, 2021). A site's number counts its element's sites in the structure's order.", "At Au1 the isomer shift comes out as +3.65 mm/s.", "At Au2 the isomer shift comes out as +3.92 mm/s.", "By Löwdin's projections in the DFT code, Au1's d orbitals hold 9.81 electrons, and dxy + dx²−y² − (dxz + dyz)/2 − dz² is +0.03, with z along the axis of Vzz; Au2's d orbitals hold 9.76 electrons, and dxy + dx²−y² − (dxz + dyz)/2 − dz² is +0.01, with z along the axis of Vzz. These counts move charge from anions to cations, so they compare only between sites with like neighbours, and to about 0.03 electron. A positive imbalance makes Vzz more positive, but uneven p orbitals, which aren't counted, often outweigh it.", "The isomer shift is against a source in Pt, from the density at the nucleus by a straight line that is fitted to the measured shifts of 12 sites. It misses those by nearly a fifth of their range, so the shift isn't given as a value."]}, "run_times": {"this_property": ["r²SCAN single point with electric field gradients (6 atoms, 3,468 k-points): 61 s on 4 vCPUs (Intel Xeon).", "r²SCAN single point with electric field gradients on a coarser k-mesh as a check (6 atoms, 1,620 k-points): 19 s on 4 vCPUs (Intel Xeon).", "r²SCAN single point (6 atoms, 768 k-points): 16 s on 4 vCPUs (AMD EPYC).", "Together these used 6.4 vCPU-minutes."]}}